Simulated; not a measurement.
{"formula": "Hf2ZrInB", "space_group": "P4/mmm", "property": "optical response and colour of a metal", "method": {"name": "r²SCAN", "program": "dft", "known_error": "In our tests on 21 metals, its reflectance near 633 nm missed the measured one by 4 percentage points in the median, but by 19 to 28 in copper, TiN and AuAl₂, and in an earlier test by 38 in VN."}, "notes": ["The spectrum is that of independent particles, without local fields or spin–orbit coupling. The free electrons' damping isn't calculated, but taken as 0.1 eV. The transitions between bands are smeared by 0.1 eV, and their lifetimes, which would smooth peaks and dips, are left out.", "A reflectance is a flat surface's at normal incidence, and the colour is that of its mirror reflection in daylight. They and ε are means over polarisations. The film is free-standing and has that mean ε, and the sunlight is AM1.5G. The sphere is far smaller than the wavelength, and a value for a range is a mean over photon energy.", "The lowest plasmon is taken as the first energy at which ε₁ rises through zero with an ε₂ under 2, or under 5 if that zero is sharp. The strongest peak of energy loss can lie far higher."], "caution": "Some of these results are doubtful; see the notes after them.", "values": {"unscreened_plasma_energy_of_free_electrons_eV": 3.58, "polarisation_of_plasmon_and_onset": "none, as they are those of the mean ε", "lowest_plasmon_eV": 0.74, "interband_onset_eV": null, "width_of_clear_window_above_plasmon_eV": 0.04, "reflectance_percent": {"450 nm": 58, "550 nm": 47, "633 nm": 48, "650 nm": 48}, "permittivity_at_633_nm": {"ε1": 16, "ε2": 18}, "interband_ε2": {"0.5 eV": 0.65, "0.75 eV": 0.83, "1 eV": 3.0, "1.25 eV": 8.3, "1.5 eV": 12, "2 eV": 18, "3 eV": 27, "5 eV": 7.9}, "colour_CIELAB": {"L*": 75, "a*": 3, "b*": -10, "C*": 10}, "sunlight_absorbed_by_an_opaque_piece_percent": 53, "daylight_through_a_10_nm_film_percent": 21, "width_of_hyperbolic_range_eV": 0.0, "absorption_of_a_small_sphere_in_water_um2_per_um3": {"400 to 700 nm": 7.0, "700 to 1350 nm": 2.5}, "mean_interband_ε2_from_800_to_2500_nm": 4.9}, "structure": {"cell": {"a": 4.589, "c": 4.649}, "sites": [["Hf", "2e", 0, 0.5, 0.5], ["Zr", "1a", 0, 0, 0], ["In", "1c", 0.5, 0.5, 0], ["B", "1b", 0, 0, 0.5]], "relaxed_in": "r²SCAN", "starting_structure": "a calculated one from the Alexandria database"}, "ground_state": {"method": "r²SCAN", "program": "dft", "energy_above_hull_meV_per_atom": 34, "magnetic_order": "none"}, "notes_on_the_results": {"notes": ["With the transitions between bands, the lowest plasmon lies at 0.74 eV, where the mean ε₁ rises through zero and ε₂, with the free electrons' part, is 3.9. With such a loss a zero counts only if its width is under a fifth of its energy, and this one's width is 0.11 eV, which depends on the assumed damping. By axis, the lowest plasmons are: 0.75 eV across c and 0.74 eV along c.", "Up to 8 eV, the mean ε₂ of the transitions between bands has local peaks of 36 at 2.8 eV and 9.7 at 4.6 eV. It is already over 1 at 0.3 eV, the lowest energy that is looked at, so no onset is given. But it falls under 1 higher up. Counting only energies below 5 eV, it stays there longest from 0.41 eV, and that stretch ends at 0.78 eV. It stays under 1 from the plasmon up to 0.78 eV, which is a clear window of 0.04 eV, less than the transitions are smeared by.", "At 633 nm, depending on the polarisation, it reflects 47% across c and 49% along c, a contrast of 3 points by the unrounded values.", "Between 0.5 and 5 eV, a small sphere of it in water absorbs with its most prominent peak at 4.13 eV, where its cross-section for each volume is 61 μm² per μm³ and ε is −2.8 + 6.7i. The sphere's plasmon needs ε₁ near −3.5 and a small ε₂.", "From 4.33 eV to 4.66 eV, ε₁ is negative for one polarisation and positive for another, and that is the widest of several such stretches. But to count as hyperbolic it has to be larger in size than ε₂ in both, and no such range is 0.05 eV wide. Within that stretch it comes nearest at 4.60 eV, where ε is 0.83 + 9.4i across c and −2.1 + 9.7i along c."]}, "run_times": {"this_property": ["r²SCAN single point with independent-particle optics (5 atoms, 588 k-points, 294-point k-mesh for the optics, 85 bands, k·p interpolation between the k-points): 32 s on 4 vCPUs (AMD EPYC)."]}}